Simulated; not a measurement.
{"formula": "La2Pd4GaSi3", "space_group": "P-4m2", "property": "plasma frequency and Fermi velocity", "method": {"name": "r²SCAN", "program": "The DFT code and BoltzTraP2 26.3.1", "known_error": "In our tests on 28 metals, its plasma frequencies missed the measured ones by 13% in the median and were mostly too high, most of all in the magnets Fe and FeSn, at 1.7 and 2.6 times the measured."}, "notes": ["BoltzTraP2 interpolated the bands from 276 irreducible k-points. The sums over the Fermi surface are at 300 K, without spin–orbit coupling. The plasma frequency is Drude's, unscreened. All electrons are taken to have one mean free path λ, which isn't calculated. Correlations that make electrons heavier are left out."], "values": {"plasma_frequency_eV": 4.26, "rms_fermi_velocity_1e5_m_per_s": 4.86, "resistivity_times_mean_free_path_1e-16_ohm_m2": 14.1, "lowest_plasma_frequency_eV": 2.8, "highest_plasma_frequency_eV": 4.82, "resistivity_times_mean_free_path_along_best_axis_1e-16_ohm_m2": 11.0, "resistivity_times_mean_free_path_along_worst_axis_1e-16_ohm_m2": 33.0}, "structure": {"cell": {"a": 4.308, "c": 10.036}, "sites": [["La", "2g", 0, 0.5, 0.2523], ["Pd", "1a", 0, 0, 0], ["Pd", "1b", 0.5, 0.5, 0], ["Pd", "2g", 0, 0.5, 0.6303], ["Ga", "1c", 0.5, 0.5, 0.5], ["Si", "1d", 0, 0, 0.5], ["Si", "2g", 0, 0.5, 0.875]], "relaxed_in": "r²SCAN", "starting_structure": "a calculated one from the Alexandria database"}, "ground_state": {"method": "r²SCAN", "program": "dft", "energy_above_hull_meV_per_atom": 9, "magnetic_order": "none"}, "notes_on_the_results": {"notes": ["The plasma frequency is 4.82 eV in the ab plane and 2.80 along c, with a root mean square of 4.26. On their own k-mesh, these sums have 0.55 states per eV and atom at the Fermi level.", "The resistivity times λ is 11.0 × 10⁻¹⁶ Ω m² in the ab plane and 33.0 along c, with a harmonic mean of 14.1."]}, "run_times": {"this_property": ["r²SCAN single point with band energies (10 atoms, 256 k-points, bands at 50 k-points): 28 s on 4 vCPUs (AMD EPYC).", "r²SCAN single point with band energies, 4 runs (10 atoms, 256 k-points): from 11 s (bands at 126 k-points) to 31 s (bands at 320 k-points) on 16 vCPUs (AMD EPYC), summing to 81 s.", "BoltzTraP2, band interpolation and Boltzmann transport, 3 runs (10 atoms, 7 bands): from 4 s (50 irreducible k-points) to 5 s (276 irreducible k-points) on 4 vCPUs (AMD EPYC), summing to 14 s.", "Together these used 24 vCPU-minutes."]}}